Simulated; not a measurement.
{"step": "CH3CH2CH2C* → CH3CH2CHC* + H*", "face": "CoSi₂(111)", "about": "Part of a network of reactions for the thermal atomic layer deposition of CoSi2 on itself. The slab was cut from the crystal at rev-vdW-DF2's lattice (a = 5.349 Å), and is 10.7 Å thick, with its lowest 50% of atoms held and Si outermost. In rev-vdW-DF2 it had the lowest surface energy of 18 endings of 9 low-index faces that aren't polar, each in its smallest cell, at chemical potentials midway between those of the film's equilibria with its two neighbouring solids. In rev-vdW-DF2's tests of this slab with Cl, CO and an adatom, a finer k-mesh than the energies' moved an energy of adsorption by up to 0.02 eV (1.6%), a wider cell (where the site was the same) by 0.01 eV (1.2%), and more held layers by 0.09 eV (7.5%), where the percentages are of those energies' mean size.", "method": "Plane-wave PAW DFT in our DFT code. rev-vdW-DF2 made the structures and vibrations, from starts that learned potentials proposed, and r²SCAN+rVV10, optB88-vdW and RPBE are single points on those structures. optB88-vdW is close kin to rev-vdW-DF2, so their agreement shows little, and RPBE has no dispersion, so it binds large fragments too weakly. A star marks what is adsorbed. Each fragment is alone in its cell on a clean face, where a film that grows is crowded and rough. Energies are electronic, with no zero-point energy unless they say so. The slab is Co36Si72, with its lowest 54 atoms held, in a cell of 1.12 nm² by 30 Å, with a dipole correction. Its k-mesh is 2×2 shifted for structures and 3×3 shifted for energies, which are extrapolated from a Gaussian smearing of 0.2 eV. Each energy had a search for lower electronic states. rev-vdW-DF2's also tested for a magnet, and the other methods have spin only where it found one. Wavenumbers are with the slab held still, so by the reduced mass the stretch of a bond to one of its atoms is too low, by up to about half where that atom is much the lighter. Reactants and products are each at their lowest found, and apart, from runs that aren't among those timed here. Atoms count as bonded within 1.22 times the sum of their covalent radii plus 0.1 Å, and hollows of different stacking aren't told apart.", "search": "The learned potential PET-MAD began 18 scans and 40 guesses with the bonds half made, and refined the lowest, which it also tried at 24 other places. Another learned potential climbed from 32 copies of the lowest tops. DFT tried 4 of the lowest paths, and a lower one may exist. Moves between sites and conformers are taken to be faster than the step. One calculator jumped between all these structures, which is the likely cause of any warning on its trajectory's energy.", "known_errors": ["Against 15 barriers of small molecules on Ru, Rh, Ir and NiAl, derived from measurements (three are those of functionals that match molecular beams, one of them RPBE), the mean absolute error was 0.41 eV (46% of the mean size) in rev-vdW-DF2, 0.50 (55%) in r²SCAN+rVV10, 0.35 (39%) in optB88-vdW and 0.16 (18%) in RPBE. On average rev-vdW-DF2 put the 7 from the gas 0.56 eV (77%) too low, the 5 splittings on the surface 0.29 eV (31%) too low and the 3 recombinations 0.28 eV (22%) too high. In rev-vdW-DF2, 29 differences between them of over 0.2 eV (0.87 on average) were 58% off, and 86% had the right sign. So rev-vdW-DF2 missed our pass mark (0.2 eV and 25%, with differences under 50% off and 85% right in sign). RPBE met it. Trends between faces are barely tested. No measured case had a halogen, a precursor or a large ligand, or was on Mo or a silicide.", "A random 162 steps were searched again on PET-MAD alone, about three times as hard and from another seed. In rev-vdW-DF2 its top was over 0.1 eV lower (about 14% of a typical barrier) in 24, and that much higher in 11. Only 10 of the lower ones were converged saddles that lead to the products, and those were at most 0.5 eV lower.", "As a test of the program alone, VASP made r²SCAN+rVV10 single points on the same structures for 1099 steps of smaller fragments without spin. Its barriers differed from our DFT code's by a mean 0.004 eV (0.6% of their mean size), and by at most 0.03."], "outcome": "The top is a saddle that was converged on DFT's forces, with a negative curvature along its mode. DFT relaxations from its two sides gave the structures before and after it. Those could stop at 0.05 eV/Å, so either may be a shelf and no true minimum.", "top_above_the_reactants_eV": {"rev-vdW-DF2": 0.79, "r²SCAN+rVV10": 0.84, "optB88-vdW": 0.81, "RPBE": 0.82, "range": "0.05 eV, 6% of their mean size (0.05 eV without RPBE)"}, "reaction_energy_eV": {"rev-vdW-DF2": -0.1, "r²SCAN+rVV10": -0.16, "optB88-vdW": -0.09, "RPBE": -0.06, "range": "0.10 eV, 98% of their mean size (0.07 eV without RPBE)", "signs": "agree"}, "rates": {"about": "By transition-state theory, at kT/h over the highest in free energy of the top and the two sides, with no tunnelling, diffusion or count of equivalent paths. Where two fragments meet, a constant is per site, and is to be multiplied by both coverages. The adsorbate's atoms vibrate harmonically on a rigid slab, with imaginary modes and those under 50 cm⁻¹ raised to that, which understates the entropy of what is loosely bound.", "°C": [200, 300, 400], "forward": {"rev-vdW-DF2_zero_point_change_to_the_top_eV": -0.17, "rev-vdW-DF2_prefactor_over_the_top_at_300_°C_per_s": "1.0e+13", "log10_rate_constant_per_s": {"rev-vdW-DF2": [6.3, 7.5, 8.4], "r²SCAN+rVV10": [5.8, 7.1, 8.0], "optB88-vdW": [6.1, 7.4, 8.3], "RPBE": [6.0, 7.3, 8.2], "range": [0.5, 0.4, 0.4], "range_without_RPBE": [0.5, 0.4, 0.4]}}, "backward": {"rev-vdW-DF2_zero_point_change_to_the_top_eV": -0.03, "rev-vdW-DF2_prefactor_over_the_top_at_300_°C_per_s": "7.6e+12", "log10_rate_constant_per_s": {"rev-vdW-DF2": [3.7, 5.3, 6.5], "r²SCAN+rVV10": [2.5, 4.4, 5.6], "optB88-vdW": [3.6, 5.3, 6.4], "RPBE": [3.8, 5.4, 6.5], "range": [1.3, 1.0, 0.9], "range_without_RPBE": [1.2, 0.9, 0.9]}}}, "in_rev-vdW-DF2": {"apart": {"CH3CH2CH2C*": "C to 1 Co and 1 Si", "CH3CH2CHC*": "C to 1 Co and 1 Si", "H*": "H to 1 Co and 1 Si"}, "along_the_path": {"before": {"eV_against_the_top_on_the_structures_mesh": -0.79, "parting_C2–H3_Å": 1.11, "bonded": "C to 1 Co and 1 Si"}, "top": {"eV_against_the_top_on_the_structures_mesh": 0.0, "parting_C2–H3_Å": 1.61, "bonded": "C to 1 Co and 1 Si; H to 1 Si"}, "after": {"eV_against_the_top_on_the_structures_mesh": -0.58, "parting_C2–H3_Å": 2.97, "bonded": "C to 1 Co and 1 Si; H to 1 Si"}}, "at_the_top": {"bonds_to_the_slab_Å": {"C1–Si(s)": [1.84], "C1–Co(s)": [1.86], "H3–Si(s)": [1.66]}, "own_bonds_Å": {"C1–C2": 1.39, "C2–C5": 1.51, "C5–C8": 1.53}, "bader_charge_e": -1.13, "bader_charges_e": {"C1": -0.94, "C2": -0.03, "C5": 0.06, "C8": 0.03}, "work_function_eV": {"clean": 5.15, "with_it": 4.54}, "d_band_centre_of_the_bonded_atoms_when_clean_eV": -1.26, "largest_move_of_a_slab_atom_Å": 0.18, "wavenumbers_cm-1": "1001i 12 42 94 164 198 245 395 423 438 576 684 784 878 959 994 1039 1084 1208 1245 1283 1333 1356 1430 1442 1445 1453 2938 2943 2948 2977 3013 3014", "structure_Å": "C1 0.00 0.00 1.10; C2 -0.54 -0.48 2.28; H3 -1.77 -1.31 1.63; H4 -0.17 -1.46 2.63; C5 -1.10 0.41 3.36; H6 -1.79 -0.17 4.00; H7 -1.68 1.22 2.90; C8 0.03 1.01 4.22; H9 0.63 0.22 4.70; H10 0.70 1.62 3.60; H11 -0.39 1.65 5.01; Co(s) 0.16 -0.76 -0.59; Si(s) 0.16 1.57 0.15; Si(s) -1.81 -1.85 0.06"}}, "run_times": ["a search for a fragment's poses with the learned potential PET-MAD (119 atoms): 723 s on 16 vCPUs (Intel Xeon).", "a search for a step's saddles with the learned potential PET-MAD (119 atoms): 2,036 s on 16 vCPUs (Intel Xeon).", "rev-vdW-DF2 search for a saddle and its ends in our DFT code, with the learned potential PET-MAD choosing the steps, 2 runs (119 atoms): 1,282 to 1,856 s each on 16 vCPUs (AMD EPYC, Intel Xeon).", "rev-vdW-DF2 relaxation of a slab in our DFT code (108 atoms): 32 s on 16 vCPUs (AMD EPYC).", "rev-vdW-DF2 single point on a slab in our DFT code, with a search for lower electronic states, 3 runs (108 to 119 atoms): 27 to 418 s each on 16 vCPUs (AMD EPYC).", "r²SCAN+rVV10 single point on a slab in our DFT code, with a search for lower electronic states, 2 runs (108 to 119 atoms): 159 to 343 s each on 16 vCPUs (AMD EPYC, Intel Xeon).", "optB88-vdW single point on a slab in our DFT code, with a search for lower electronic states, 2 runs (108 to 119 atoms): 43 to 56 s each on 16 vCPUs (AMD EPYC).", "RPBE single point on a slab in our DFT code, with a search for lower electronic states, 2 runs (108 to 119 atoms): 38 to 62 s each on 16 vCPUs (AMD EPYC).", "searches for saddles and their ends with a learned potential, and not DFT (119 atoms): 9 s on one shared H100.", "rev-vdW-DF2 force constants of an adsorbate by finite differences in our DFT code, 2 runs (119 atoms): 631 to 637 s each on 16 vCPUs (AMD EPYC)."]}